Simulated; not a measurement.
{"formula": "Tl3IBrF", "space_group": "P2_1/m", "property": "orbital make-up of the electronic states", "method": {"name": "r²SCAN+rVV10, with Löwdin's projections of the states", "program": "our DFT code", "known_error": "In our tests on 61 crystals, our DFT code and VASP agreed within 0.05 eV on a centre and 1 point on a share nine times in ten, but another choice of orbitals often changes a share by 10 to 60% of itself, and typically moves a centre by 0.1 eV, or by 0.3 for an early metal's d and 0.7 for a metal's p."}, "notes": ["Our DFT code projects the states on free atoms' orbitals, made orthogonal by Löwdin's method, and our own script averages over energy, so counts and shares are approximate.", "A shell's centre is the mean energy of the middle 80% of its filled states, over all its element's atoms, and its marks are the means around their 10% and 90% points. Its count includes its share of the bonds, so a formally empty shell has one too.", "What a shell has below the lowest energy that is counted, as in the 2s bands of N, O and F, is left out, so its count can be short.", "Energies are from the valence-band top, and states are counted down to −12 eV, or −17 for Tl 6s. A shell may have gaps between its marks, so its centre is a mean and needn't be a level. Weight in a distant band can pull a mark far out, and the centre too.", "The shares of the highest filled and the lowest empty state are means over any states that are degenerate with them. Those within 0.3 eV can differ, since a flatter band nearby can outweigh that state.", "The rest of the states lies in shells that aren't named, such as most elements' outer s, or in no orbital, as between the atoms.", "These states are calculated without spin–orbit coupling, which would split Br 4p, I 5p and Tl 6p.", "The remaining notes are on the crystal's structure and ground state.", "Without spin–orbit coupling, the gap in r²SCAN+rVV10 of a halide of Tl or Pb is typically about 10% too narrow.", "With spin–orbit coupling a gap in r²SCAN+rVV10 is usually too narrow, so it needn't be nearer the real one than the gap without."], "values": {"filled_shells": {"Tl 6s": {"electrons_per_atom": 1.8, "centre_eV": -3.59, "lower_mark_eV": -5.4, "upper_mark_eV": -0.5}, "Tl 6p": {"electrons_per_atom": 0.8, "centre_eV": -2.89, "lower_mark_eV": -8.0, "upper_mark_eV": -0.9}, "I 5p": {"electrons_per_atom": 5.2, "centre_eV": -1.18, "lower_mark_eV": -3.0, "upper_mark_eV": -0.4}, "Br 4p": {"electrons_per_atom": 5.3, "centre_eV": -1.78, "lower_mark_eV": -3.8, "upper_mark_eV": -0.6}, "F 2p": {"electrons_per_atom": 5.6, "centre_eV": -3.35, "lower_mark_eV": -5.1, "upper_mark_eV": -1.8}}, "shares_within_0.3_eV_of_the_valence_band_top_percent": {"I 5p": 39, "Tl 6s": 30, "Br 4p": 23, "Tl 6p": 4, "F 2p": 3, "the rest": 1}, "shares_within_0.3_eV_of_the_conduction_band_bottom_percent": {"Tl 6p": 79, "I 5p": 3, "Br 4p": 3, "Tl 6s": 2, "F 2p": 1, "the rest": 12}, "shares_of_the_highest_filled_state_percent": {"I 5p": 33, "Br 4p": 30, "Tl 6s": 29, "Tl 6p": 5, "F 2p": 3, "the rest": 1}, "shares_of_the_lowest_empty_state_percent": {"Tl 6p": 78, "Br 4p": 3, "I 5p": 2, "F 2p": 1, "the rest": 15}}, "structure": {"cell": {"a": 8.296, "b": 4.797, "c": 9.69, "beta": 105.47}, "sites": [["Tl", "2e", 0.0204, 0.25, 0.367], ["Tl", "2e", 0.4624, 0.25, 0.2682], ["Tl", "2e", 0.8103, 0.25, 0.9447], ["I", "2e", 0.2725, 0.25, 0.8094], ["Br", "2e", 0.702, 0.25, 0.5746], ["F", "2e", 0.0815, 0.25, 0.1305]], "relaxed_in": "r²SCAN+rVV10", "starting_structure": "a calculated one from the Alexandria database"}, "ground_state": {"method": "r²SCAN+rVV10", "program": "our DFT code", "energy_above_hull_meV_per_atom": 11, "magnetic_order": "none"}, "run_times": {"this_property": ["Our DFT code, r²SCAN+rVV10 single point with density of states (12 atoms, 72 k-points, 504-point k-mesh for the density of states): 58 s on 16 vCPUs (Intel Xeon)."]}}